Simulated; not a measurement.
{"formula": "AgAs2", "space_group": "P2_1/c", "property": "Seebeck coefficient against doping and temperature", "of": {"carriers": "holes"}, "method": {"name": "Boltzmann equation at a constant relaxation time, on r²SCAN's bands with spin–orbit coupling", "program": "The DFT code and BoltzTraP2 26.3.1", "known_error": "In our tests on 18 doped crystals with gaps under 1 eV in r²SCAN, it missed 76 measured coefficients by 24 μV/K in the median, and nine in ten by under 100."}, "notes": ["BoltzTraP2 interpolated the bands from 640 k-points that symmetry leaves distinct, and misses further points near the edges by about 4 meV.", "The undoped values hang on the gap, and the coefficient above all on the assumption that electrons and holes have the same relaxation time. At 300 K they hold only for a perfect crystal, since a real one's defects can outnumber so few carriers. At 300 K the coefficient can be tens of μV/K off, since the sums count no state over 18 kT from the Fermi level.", "Each mass is that of one parabolic band with as many holes and the same conductivity or Seebeck coefficient. Those are of the holes alone, and count the undoped crystal's own among them.", "The values without an axis are for grains of all orientations side by side. In so low a symmetry the axes are the conductivity's principal ones, which are found anew at each doping and temperature.", "While one sign of carrier conducts, the coefficient depends on how the relaxation time changes with energy, and not on its length. The second set of values has scattering in proportion to the density of states, which in doped crystals missed measurements by more, nearly always falling short, and sometimes had the wrong sign.", "Doping only moves the Fermi level in the static crystal's bands, which is crude at 10²¹ per cm³. Phonon drag and polarons are left out, and whether the crystal can be so doped or so heated isn't calculated."], "caution": "Some of these results are doubtful; see the notes after them.", "structure": {"cell": {"a": 6.414, "b": 5.491, "c": 8.444, "beta": 112.67}, "sites": [["Ag", "4e", 0.152, 0.0236, 0.4173], ["As", "4e", 0.2544, 0.7284, 0.7], ["As", "4e", 0.4022, 0.1071, 0.0803]], "relaxed_in": "r²SCAN", "starting_structure": "a calculated one from the Alexandria database"}, "values": {"net_doping_per_cm3": [1e+18, 1e+19, 1e+20, 1e+21], "seebeck_coefficient_microvolt_per_K": {"300 K": [430, 245, 140, 56], "600 K": [498, 409, 240, 99], "900 K": [-54, 313, 297, 130]}, "seebeck_coefficient_with_scattering_by_density_of_states_microvolt_per_K": {"300 K": [351, 163, 21, 16], "600 K": [389, 269, 101, 28], "900 K": [-46, 214, 167, 47]}, "seebeck_coefficient_by_axis_microvolt_per_K": {"best conducting": {"300 K": [421, 234, 117, 62], "600 K": [488, 387, 224, 102], "900 K": [-94, 290, 290, 131]}, "second": {"300 K": [433, 250, 155, 49], "600 K": [532, 418, 246, 90], "900 K": [58, 361, 296, 122]}, "third": {"300 K": [471, 289, 182, 56], "600 K": [462, 455, 270, 105], "900 K": [-115, 283, 316, 141]}}, "conductivity_over_relaxation_time_1e18_per_ohm_m_s": {"300 K": [0.065, 0.64, 5.7, 49], "600 K": [0.063, 0.55, 5.3, 43], "900 K": [0.44, 0.61, 4.5, 37]}, "conductivity_over_relaxation_time_by_axis_1e18_per_ohm_m_s": {"best conducting": {"300 K": [0.11, 1.1, 8.6, 62], "600 K": [0.092, 0.81, 7.3, 56], "900 K": [0.62, 0.84, 6.0, 48]}, "second": {"300 K": [0.062, 0.61, 5.9, 54], "600 K": [0.064, 0.57, 5.6, 46], "900 K": [0.38, 0.61, 4.8, 38]}, "third": {"300 K": [0.021, 0.21, 2.7, 29], "600 K": [0.033, 0.28, 2.9, 27], "900 K": [0.31, 0.38, 2.7, 24]}}, "undoped_seebeck_coefficient_microvolt_per_K": {"300 K": -326, "600 K": -165, "900 K": -116}, "undoped_seebeck_coefficient_with_scattering_by_density_of_states_microvolt_per_K": {"300 K": -159, "600 K": -94, "900 K": -92}, "undoped_seebeck_coefficient_by_axis_microvolt_per_K": {"best conducting": {"300 K": -79, "600 K": -153, "900 K": -155}, "second": {"300 K": -268, "600 K": -52, "900 K": -5}, "third": {"300 K": -811, "600 K": -317, "900 K": -170}}, "undoped_conductivity_over_relaxation_time_1e18_per_ohm_m_s": {"300 K": 4e-05, "600 K": 0.033, "900 K": 0.45}, "undoped_conductivity_over_relaxation_time_by_axis_1e18_per_ohm_m_s": {"best conducting": {"300 K": 5.3e-05, "600 K": 0.045, "900 K": 0.64}, "second": {"300 K": 3.6e-05, "600 K": 0.029, "900 K": 0.38}, "third": {"300 K": 3.1e-05, "600 K": 0.025, "900 K": 0.32}}, "undoped_carriers_of_each_sign_per_cm3": {"300 K": 220000000000000.0, "600 K": 2.3e+17, "900 K": 3.7e+18}, "fermi_level_below_the_valence_band_top_eV": {"300 K": [-0.06, 0.01, 0.11, 0.27], "600 K": [-0.2, -0.08, 0.06, 0.25], "900 K": [-0.27, -0.19, -0.01, 0.22]}, "conductivity_mass_in_electron_masses": {"300 K": [0.44, 0.44, 0.49, 0.58], "600 K": [0.51, 0.51, 0.53, 0.66], "900 K": [0.61, 0.61, 0.63, 0.77]}, "seebeck_mass_in_electron_masses": {"300 K": [0.61, 0.65, 1.2, 1.9], "600 K": [1.2, 1.2, 1.5, 1.8], "900 K": [1.5, 1.5, 1.6, 1.7]}, "highest_power_factor_over_relaxation_time_1e10_W_per_m_K2_s": {"300 K": 19, "600 K": 47, "900 K": 66}, "doping_at_that_power_factor_per_cm3": {"300 K": 4e+20, "600 K": 5e+20, "900 K": 6e+20}, "seebeck_coefficient_at_that_power_factor_microvolt_per_K": {"300 K": 90, "600 K": 138, "900 K": 162}, "with_a_coefficient_of_at_least_100_microvolt_per_K": {"highest_power_factor_over_relaxation_time_1e10_W_per_m_K2_s": {"300 K": 18}, "doping_at_that_power_factor_per_cm3": {"300 K": 3e+20}, "seebeck_coefficient_at_that_power_factor_microvolt_per_K": {"300 K": 101}}, "gap_of_these_bands_eV": 0.56}, "ground_state": {"method": "r²SCAN", "program": "dft", "energy_above_hull_meV_per_atom": 33, "magnetic_order": "none"}, "notes_on_the_results": {"notes": ["The undoped crystal's own electrons and holes change the coefficient by 10 μV/K or more up to 10¹⁸ per cm³ at 600 K and up to 10¹⁹ at 900 K, and the second set's often at heavier doping and lower temperature too. Those values, of which some even have their sign reversed, hang on the gap, and on giving electrons and holes the same relaxation time. r²SCAN usually makes a gap too narrow. HSE06 gives these bands a gap of 0.95 eV.", "The bands have a gap of 0.56 eV, against a gap of 0.56 eV without spin–orbit coupling.", "Within 0.3 eV of their top, the valence bands have maxima at the zone-boundary point k = (0.5, 0, 0) (one valley), at a point near k = (0.12, 0.35, −0.05) (4 valleys, 0.12 eV lower) and at Γ (one valley, 0.13 eV lower). Here k is in the reciprocal axes of the conventional cell. Valleys with a barrier of under 15 meV between them count as one.", "The highest power factor is sought among the dopings of 10¹⁷ to 10²¹ per cm³ that give the coefficient the carriers' own sign, and leave the Fermi level within 0.5 eV of the gap. At 300 K its coefficient is under 100 μV/K in size, so the carriers' own conduction of heat would leave a poor thermoelectric.", "The remaining notes are on the crystal's structure and ground state.", "At its size, the gap in r²SCAN is typically 20 to 40% too narrow, by our tests, and can be under half the real one."]}, "run_times": {"this_property": ["r²SCAN+SOC single point with band energies, 6 runs (12 atoms, 72 k-points): from 41 s (bands at 48 k-points) to 1.8 min (bands at 135 k-points) on 16 vCPUs (Intel Xeon), summing to 7.2 min.", "BoltzTraP2, band interpolation and Boltzmann transport (12 atoms, 8 bands, 640 irreducible k-points): 21 s on 4 vCPUs (AMD EPYC).", "BoltzTraP2, band interpolation and search for valleys (12 atoms, 8 bands, 640 irreducible k-points): 17 s on 4 vCPUs (AMD EPYC).", "Together these used 2.0 vCPU-hours."]}}